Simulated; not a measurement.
{"formula": "BaTa2S6", "space_group": "C2/m", "property": "effective masses", "method": {"name": "r²SCAN+rVV10 without spin–orbit coupling or phonons, as the bare bands' conductivity masses, averaged over each edge's carriers at 300 K", "program": "The DFT code and BoltzTraP2 26.3.1", "known_error": "In our tests against HSE06 with spin–orbit coupling, r²SCAN's mean masses were 8% off for the electrons of 12 semiconductors and 13% off for the holes of nine, which were mostly too light."}, "notes": ["A carrier's mass is the harmonic mean over directions.", "The distance to the next band is the least at one k-point, among the states within 0.1 eV of the edge.", "Coordinates of k are in the reciprocal axes of the conventional cell.", "The remaining notes are on the crystal's structure and ground state.", "The gap in r²SCAN+rVV10 is typically 20 to 30% too narrow, by our tests."], "caution": "Some of these results are doubtful; see the notes after them.", "values": {"electron_mass_mₑ": 1.1, "electron_masses_by_direction_mₑ": {"along b": 0.54, "at 16° from the normal to the bc plane": 1.2, "at 16° from c": 12}, "electron_density_of_states_mass_mₑ": 2.6, "effective_density_of_conduction_states_at_300_K_per_cm3": 1e+20, "conduction_bottom_at": "near k = (0.8, 0, −0.7)", "distance_to_the_next_conduction_band_eV": 0.49, "hole_mass_mₑ": 0.75, "hole_masses_by_direction_mₑ": {"along a": 0.61, "along b": 0.74, "normal to the ab plane": 1.0}, "hole_density_of_states_mass_mₑ": 0.73, "effective_density_of_valence_states_at_300_K_per_cm3": 1.6e+19, "valence_top_at": "Γ", "distance_to_the_next_valence_band_eV": 0.56}, "structure": {"cell": {"a": 11.605, "b": 4.714, "c": 9.308, "beta": 110.54}, "sites": [["Ba", "2a", 0, 0, 0], ["Ta", "4i", 0.1742, 0, 0.6173], ["S", "4i", -0.0038, 0, 0.6685], ["S", "4i", 0.3126, 0, 0.451], ["S", "4i", 0.3105, 0, 0.861]], "relaxed_in": "r²SCAN+rVV10", "starting_structure": "a calculated one from the Alexandria database"}, "ground_state": {"method": "r²SCAN+rVV10", "program": "dft", "energy_above_hull_meV_per_atom": 123, "magnetic_order": "none"}, "notes_on_the_results": {"notes": ["HSE06 puts the conduction bottom at zone-boundary point k = (1, 0, 0), so the electrons' masses may differ from these."]}, "run_times": {"this_property": ["r²SCAN+rVV10 single point with band energies, 5 runs (9 atoms, 48 k-points): from 7 s (bands at 69 k-points) to 11 s (bands at 320 k-points) on 16 vCPUs (AMD EPYC), summing to 47 s.", "r²SCAN+rVV10 single point with band energies (9 atoms, 48 k-points, bands at 1 k-point): 7 s on 4 vCPUs (AMD EPYC).", "BoltzTraP2, band interpolation and Boltzmann transport (9 atoms, 4 bands, 589 irreducible k-points): 8 s on 4 vCPUs (AMD EPYC).", "Together these used 14 vCPU-minutes."]}}